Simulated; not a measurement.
{"formula": "Sr7CaMn2Fe6O24", "space_group": "Amm2", "property": "magnetic ground state among collinear orders", "method": {"name": "r²SCAN+U (U = 1.7 eV on Mn and 2.5 eV on Fe)", "program": "dft", "known_error": "On oxides and halides with a U in our tests, it told rightly whether a magnet has a net moment or is an antiferromagnet in 158 of 184, missed measured ordered moments by 0.3 μB on average, and gave an order to 10 of 11 that really have none. Its competing phases and elements may have used any of our builds. Put on one zero, their energies agreed within 0.13 meV per atom in nine of ten, but about one magnetic run in fifty ended in another state."}, "notes": ["The moments are spins alone, and a site's is that within a sphere whose radius is about 0.4 of its atom's shortest bond.", "A label such as Fe1 counts that element's sites, in the structure's order.", "The polarisation is averaged over about 0.1 eV.", "Moments that are too large can reverse the polarisation's sign, as they do in iron."], "caution": "Some of these results are doubtful; see the notes after them.", "structure": {"cell": {"a": 7.639, "b": 10.85, "c": 10.873}, "sites": [["Sr", "2a", 0, 0, 0], ["Sr", "2a", 0, 0, 0.4992], ["Sr", "2b", 0.5, 0, -0.001], ["Sr", "4d", 0, 0.2484, 0.2498], ["Sr", "4e", 0.5, 0.2489, 0.2499], ["Ca", "2b", 0.5, 0, 0.4986], ["Mn", "4c", 0.2509, 0, 0.2505], ["Fe", "4c", 0.2509, 0, 0.7488], ["Fe", "8f", 0.2508, 0.2491, 0.4996], ["O", "2a", 0, 0, 0.237], ["O", "2a", 0, 0, 0.7424], ["O", "2b", 0.5, 0, 0.2706], ["O", "2b", 0.5, 0, 0.7558], ["O", "4d", 0, 0.2522, 0.509], ["O", "4e", 0.5, 0.2439, 0.4907], ["O", "8f", 0.2636, 0.1245, 0.1255], ["O", "8f", 0.2445, 0.1246, 0.8734], ["O", "8f", 0.2383, 0.124, 0.3747], ["O", "8f", 0.26, 0.1224, 0.6237]], "relaxed_in": "r²SCAN+U (U = 1.7 eV on Mn and 2.5 eV on Fe)", "starting_structure": "a calculated one from the Materials Project"}, "values": {"magnetic_order": "ferromagnetic", "kind_of_order_is_decided_in_this_method": true, "net_moment_μB_per_formula_unit": 30.01, "magnetisation_T": 0.78, "site_moments_μB": {"Mn": 2.81, "Fe1": 3.39, "Fe2": 3.5, "O2": 0.04, "O4": 0.04, "O5": 0.05, "O6": 0.05, "O8": 0.05, "O10": 0.04}, "spin_polarisation_at_fermi_level_percent": 62, "list_of_orders": [{"order": "parallel spins", "energy_meV_per_magnetic_atom": 0}, {"order": "spins opposed in all of the Mn–Mn pairs at 3.81 Å, none of the Fe1–Fe1 pairs at 3.81 Å, none of the Fe2–Fe2 pairs at 3.81 Å, half of the Fe2–Mn pairs at 3.83 Å, none of the Fe2–Fe2 pairs at 3.83 Å and half of the Fe2–Mn pairs at 3.85 Å", "energy_meV_per_magnetic_atom": 16.4}, {"order": "spins opposed in none of the Mn–Mn pairs at 3.81 Å, none of the Fe1–Fe1 pairs at 3.81 Å, none of the Fe2–Fe2 pairs at 3.81 Å, none of the Fe2–Mn pairs at 3.83 Å, all of the Fe2–Fe2 pairs at 3.83 Å and none of the Fe2–Mn pairs at 3.85 Å", "energy_meV_per_magnetic_atom": 28}, {"order": "Fe opposed to Mn (spins opposed in none of the Mn–Mn pairs at 3.81 Å, none of the Fe1–Fe1 pairs at 3.81 Å, none of the Fe2–Fe2 pairs at 3.81 Å, all of the Fe2–Mn pairs at 3.83 Å, none of the Fe2–Fe2 pairs at 3.83 Å and all of the Fe2–Mn pairs at 3.85 Å)", "energy_meV_per_magnetic_atom": 43}, {"order": "spins opposed in all of the Mn–Mn pairs at 3.81 Å, all of the Fe1–Fe1 pairs at 3.81 Å, all of the Fe2–Fe2 pairs at 3.81 Å, all of the Fe2–Mn pairs at 3.83 Å, all of the Fe2–Fe2 pairs at 3.83 Å and all of the Fe2–Mn pairs at 3.85 Å", "energy_meV_per_magnetic_atom": 275}]}, "ground_state": {"method": "r²SCAN+U", "program": "dft", "energy_above_hull_meV_per_atom": 19}, "notes_on_the_results": {"notes": ["By their coarse meshes of k-points, the list's energies can be several meV off.", "The pairs that O bridges at over 140° are Mn–O–Mn at 3.81 Å (167°) and 3.83 Å (171°); Fe–O–Fe at 3.81 to 3.85 Å (173 to 177°); and Fe–O–Mn at 3.83 Å (174°) and 3.85 Å (174°).", "This is the lowest state found from 36 collinear starts. The list's distances and energies, per Mn or Fe atom, are from rougher runs with fewer k-points, on the structure relaxed from parallel spins. With the two compared states relaxed and with the full k-points, the best other state of short period (spins opposed in none of the Mn–Mn pairs at 3.81 Å, none of Fe1–Fe1 at 3.81 Å, none of Fe2–Fe2 at 3.81 Å, none of Fe2–Mn at 3.83 Å, none of Fe2–Fe2 at 3.83 Å and half of Fe2–Mn at 3.85 Å) lies 37 meV per Mn or Fe atom higher. An order that turns over less often, as with two layers up and two down, or unevenly, as with one spin in four, lies closer to parallel spins, at +14.0 meV per Mn or Fe atom with the full k-points, but isn't counted as the best other state. At least one more order whose period is longer than the shortest in its direction lies closer too, and isn't counted either. The list leaves out further states, from +32 up.", "The electrons with a U may settle in several states, and this is the lowest that a search found in this cell.", "The minority spin has a gap of 1.05 eV, with the Fermi level within 0.05 eV of its lower edge.", "The crystal comes out as a metal with its U, which suits insulators: a U favours moments, and an order of charges or orbitals that would open a gap can be missed."]}}